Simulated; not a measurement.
{"formula": "SrCu2SiS4", "space_group": "I-42m", "property": "surface energy and band edges", "of": {"face": "(1 0 1)", "termination": "half a plane of Sr, with S at 0.75 Å beneath it as cut"}, "method": {"name": "r²SCAN on a slab", "program": "dft"}, "notes": ["The cut leaves half of one plane on each side, and a face that ends in a whole plane can have very different values.", "The cut breaks 12.5 Sr–S (2.96 to 3.32 Å) and 6.3 Cu–S (2.38 Å) bonds per nm², for the two new faces together.", "The slab is bare and stoichiometric. A learned potential (PET-OMat) chose its cut and starting positions, from which r²SCAN relaxed it, with its middle held.", "The remaining notes are on the crystal's structure and ground state.", "r²SCAN puts Cu's and Ag's filled d levels too high, so such a compound's gap is typically 0.6 to 1.1 eV too narrow, and can close."], "caution": "Some of these results are doubtful; see the notes after them.", "values": {"surface_energy_J_per_m2": null, "ionisation_energy_eV": null, "electron_affinity_eV": null}, "structure": {"cell": {"a": 6.21, "c": 8.189}, "sites": [["Sr", "2a", 0, 0, 0], ["Cu", "4d", 0, 0.5, 0.25], ["Si", "2b", 0, 0, 0.5], ["S", "8i", 0.1953, 0.1953, 0.3467]], "relaxed_in": "r²SCAN", "starting_structure": "a calculated one from the Alexandria database", "slab": {"atoms": 48, "thickness_A": 14.8, "surface_cell": {"a": 6.21, "b": 10.28, "gamma": 90.0}}}, "ground_state": {"method": "r²SCAN", "program": "dft", "energy_above_hull_meV_per_atom": 31, "magnetic_order": "none"}, "notes_on_the_results": {"notes": ["More than 3.5 Å below the face, neighbouring atoms move 1.0 Å against each other as the slab relaxes, so it may no longer be a piece of this crystal. So its figures are unreliable, and none is given as a value."], "on_the_method": {"known_error": "None applies, since it gives no value."}}, "run_times": {"this_property": ["The learned potential PET-OMat, first guess at the structure, which DFT may not use (8 atoms): 8 s on 4 vCPUs (AMD EPYC).", "The learned potential PET-OMat, screening and relaxations of candidate slabs, 3 runs (at most 128 atoms): from 64 s (1 face) to 4.3 min (13 faces) on 16 vCPUs (Intel Xeon), summing to 6.6 min.", "r²SCAN relaxation in a fixed cell, 5 runs (cell with vacuum): from 14 s (24 atoms, 9 k-points, 6 steps) to 46 s (48 atoms, 6 k-points, 8 steps) on 16 vCPUs (Intel Xeon), summing to 2.4 min.", "r²SCAN single point, 7 runs: from 12 s (8 atoms, 96 k-points) to 52 s (32 atoms, 12 k-points, cell with vacuum) on 4 vCPUs (Intel Xeon), summing to 3.4 min.", "r²SCAN single point, 3 runs (cell with vacuum): from 29 s (48 atoms, 8 k-points) to 34 s (48 atoms, 12 k-points) on 16 vCPUs (Intel Xeon), summing to 96 s.", "r²SCAN single point with band energies, 2 runs (bands at 16 k-points, cell with vacuum): 53 s (40 atoms, 16 k-points) and 82 s (48 atoms, 12 k-points) on 16 vCPUs (Intel Xeon).", "r²SCAN single point with band energies (8 atoms, 75 k-points, bands at 1 k-point): 7 s on 4 vCPUs (Intel Xeon).", "HSE06 single point with band energies (8 atoms, 75 k-points, bands at 4 k-points): 15 s on 16 vCPUs (Intel Xeon).", "HSE06 single point, 2 runs (4 k-points, cell with vacuum): 19 s (24 atoms) and 30 s (32 atoms) on 16 vCPUs (Intel Xeon).", "Together these used 4.0 vCPU-hours.", "These runs were for 3 cuts of its faces together."]}}